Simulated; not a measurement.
{"formula": "YGaI", "space_group": "P-3m1", "property": "optical response and colour of a metal", "method": {"name": "r²SCAN+rVV10", "program": "dft", "known_error": "In our tests on 21 metals, its reflectance near 633 nm missed the measured one by 4 percentage points in the median, but by 19 to 28 in copper, TiN and AuAl₂, and in an earlier test by 38 in VN."}, "notes": ["The spectrum is that of independent particles, without local fields or spin–orbit coupling. The free electrons' damping isn't calculated, but taken as 0.1 eV. The transitions between bands are smeared by 0.1 eV, and their lifetimes, which would smooth peaks and dips, are left out.", "A reflectance is a flat surface's at normal incidence, and the colour is that of its mirror reflection in daylight. They and ε are means over polarisations. The film is free-standing and has that mean ε, and the sunlight is AM1.5G. The sphere is far smaller than the wavelength, and a value for a range is a mean over photon energy.", "Local fields would change ε most for light polarised perpendicular to its layers."], "caution": "Some of these results are doubtful; see the notes after them.", "structure": {"cell": {"a": 4.158, "c": 11.46}, "sites": [["Y", "2c", 0, 0, 0.1756], ["Ga", "2d", "1/3", "2/3", 0.0286], ["I", "2d", "1/3", "2/3", 0.6499]], "relaxed_in": "r²SCAN+rVV10", "starting_structure": "a calculated one from the Materials Project"}, "values": {"unscreened_plasma_energy_of_free_electrons_eV": null, "polarisation_of_plasmon_and_onset": "none, as they are those of the mean ε", "lowest_plasmon_eV": null, "interband_onset_eV": 0.61, "reflectance_percent": {"450 nm": 34, "550 nm": 42, "633 nm": 46, "650 nm": 45}, "permittivity_at_633_nm": {"ε1": 8.7, "ε2": 18}, "interband_ε2": {"0.5 eV": 0.31, "0.75 eV": 1.4, "1 eV": 6.4, "1.25 eV": 11, "1.5 eV": 6.5, "2 eV": 17, "3 eV": 7.2, "5 eV": 5.3}, "colour_CIELAB": {"L*": 71, "a*": 2, "b*": 10, "C*": 11}, "sunlight_absorbed_by_an_opaque_piece_percent": 62, "daylight_through_a_10_nm_film_percent": 37, "width_of_hyperbolic_range_eV": 0.0, "absorption_of_a_small_sphere_in_water_um2_per_um3": {"400 to 700 nm": 16, "700 to 1350 nm": 3.1}, "mean_interband_ε2_from_800_to_2500_nm": 5.4}, "ground_state": {"method": "r²SCAN+rVV10", "program": "dft", "energy_above_hull_meV_per_atom": 0, "magnetic_order": "none"}, "notes_on_the_results": {"notes": ["In this method it is a semimetal, whose few free carriers depend on how the Fermi level is smeared. Their plasma energy comes out about 1.3 eV (1.4 across c and 0.7 along c), which is too rough to count as a value, and the plasmon gets none either.", "Up to 8 eV, the mean ε₂ of the transitions between bands has local peaks of 11 at 1.2 eV, 18 at 2.0 eV and 8.9 at 6.0 eV. It first reaches 1 at 0.61 eV.", "At 633 nm, by axis, ε is 7.1 + 25i across c and 12 + 4.8i along c. Depending on the polarisation, it reflects 53% across c and 33% along c, a contrast of 21 points by the unrounded values.", "Between 0.5 and 5 eV, a small sphere of it in water absorbs with its most prominent peak at 4.72 eV, where its cross-section for each volume is 52 μm² per μm³ and ε is 0.86 + 5.6i for the polarisation that absorbs most. The sphere's plasmon needs ε₁ near −3.5 and a small ε₂.", "From 6.04 eV to 6.81 eV, ε₁ is negative for one polarisation and positive for another, and that is the widest of several such stretches. But to count as hyperbolic it has to be larger in size than ε₂ in both, and no such range is 0.05 eV wide. Within that stretch it comes nearest at 6.15 eV, where ε is −0.91 + 8.3i across c and 0.94 + 8.7i along c."]}, "run_times": {"this_property": ["r²SCAN+rVV10 single point with independent-particle optics (6 atoms, 432 k-points, 58 empty bands): 16 min on 4 vCPUs (AMD EPYC)."]}}